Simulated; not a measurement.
{"formula": "Pb2NbO2(SeO3)2Cl", "space_group": "P2_1", "property": "the band gap in LAK, TASK, mTASK or HLE17, semilocal stand-ins for a hybrid", "method": {"name": "a meta-GGA made for gaps, starting from the crystal as relaxed in r²SCAN", "program": "VASP 6.6.1", "settings": {"functional": "LAK"}, "run_in": "LAK", "in_general": "Each meta-GGA is self-consistent on the ground state's structure and magnetic order, without spin–orbit coupling. Against measured gaps, our mean signed errors for s–p semiconductors and for insulators over 4.5 eV were: TASK +0.1 and −0.5 eV, mTASK +0.4 and +0.5, LAK −0.2 and −2.4, HLE17 −0.3 and −1.7, and r²SCAN −0.6 and −2.5. All were low for oxides with empty d shells, and TASK averaged −0.7 in oxides and fluorides. VASP gives the levels, and our own scripts find the band edges. Any check in GPAW calls Libxc through a wrapper of our own for LAK and HLE17, and makes some of its PAW files afresh."}, "structure": {"cell": {"a": 8.656, "b": 5.429, "c": 10.803, "beta": 112.31}, "sites": [["Pb", "2a", 0.1837, 0, 0.202], ["Pb", "2a", 0.3122, 0.4523, 0.5213], ["Nb", "2a", 0.342, 0.4465, 0.9302], ["Se", "2a", 0.1142, 0.9479, 0.7932], ["Se", "2a", 0.483, 0.4443, 0.2715], ["Cl", "2a", 0.1421, 0.9306, 0.4523], ["O", "2a", 0.0918, 0.3998, 0.2654], ["O", "2a", 0.1262, 0.2184, 0.8807], ["O", "2a", 0.1759, 0.7344, 0.923], ["O", "2a", 0.3185, 0.3815, 0.1267], ["O", "2a", 0.3289, 0.505, 0.7648], ["O", "2a", 0.421, 0.6967, 0.3339], ["O", "2a", 0.4383, 0.2198, 0.3672], ["O", "2a", 0.4695, 0.1415, 0.9637]], "relaxed_in": "r²SCAN", "starting_structure": "a measured one from the Crystallography Open Database"}, "values": {"band_gap_in_LAK_in_eV": 2.87, "excess_of_the_least_direct_gap_over_the_band_gap_in_LAK_in_eV": 0.09}, "notes_on_the_results": {"notes": ["Band gap in LAK, by VASP, on the structure that r²SCAN gave: 2.87 eV, indirect, from a point near k = (0, 0.35, 0.5) to Γ. The least direct gap is 2.96 eV, at the zone-boundary point k = (0, 0, 0.5). Here k is in the reciprocal axes of the conventional cell.", "Band gap in r²SCAN itself, by our DFT code in the ground state: 2.77 eV, indirect, from a point near k = (0, 0.38, 0.5) to Γ."]}, "run_times": {"this_calculation": ["VASP, LAK ground state and band-edge search (28 atoms, 24 k-points): 22 min on 16 vCPUs (AMD EPYC)."]}}